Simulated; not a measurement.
{"formula": "PaNpO6", "space_group": "I4/mmm", "property": "effective masses", "method": {"name": "r²SCAN without spin–orbit coupling or phonons, as the bare bands' conductivity masses, averaged over each edge's carriers at 300 K", "program": "The DFT code and BoltzTraP2 26.3.1"}, "notes": ["A carrier's mass is the harmonic mean over directions.", "The distance to the next band is the least at one k-point, among the states within 0.1 eV of the edge.", "Values are capped at 50 mₑ. A heavier mass is only rough, and the interpolation's noise can make it far too light.", "In reality an actinide's 5f bands are much changed by spin–orbit coupling and by correlation, which are left out, so the figures for any edge that is made of them are only a rough guide.", "Coordinates of k are in the reciprocal axes of the conventional cell.", "The remaining notes are on the crystal's structure and ground state.", "Few compounds of Pa have been made, so a missing competing phase is likelier than usual.", "The ground state's two gaps alone don't show whether spin–orbit coupling has inverted the bands.", "Where empty 5f levels set the gap, that in r²SCAN can be far narrower than a hybrid functional's, and we haven't tested it against measurement.", "With spin–orbit coupling a gap in r²SCAN is usually too narrow, unless the bands are inverted, so it needn't be nearer the real one than the gap without."], "caution": "Some of these results are doubtful; see the notes after them.", "structure": {"cell": {"a": 5.95, "c": 8.374}, "sites": [["Pa", "2a", 0, 0, 0], ["Np", "2b", 0, 0, 0.5], ["O", "4e", 0, 0, 0.2358], ["O", "8h", 0.2721, 0.2721, 0]], "relaxed_in": "r²SCAN", "starting_structure": "a calculated one from the Alexandria database"}, "values": {"electron_mass_mₑ": "over 50", "electron_density_of_states_mass_mₑ": 47, "effective_density_of_conduction_states_at_300_K_per_cm3": 8.2e+21, "conduction_bottom_at": "Γ", "distance_to_the_next_conduction_band_eV": 0.58, "hole_mass_mₑ": 0.86, "hole_masses_by_direction_mₑ": {"in the ab plane": 1.7, "along c": 0.43}, "hole_density_of_states_mass_mₑ": 1.1, "effective_density_of_valence_states_at_300_K_per_cm3": 2.8e+19, "valence_top_at": "Γ", "distance_to_the_next_valence_band_eV": 0.29}, "ground_state": {"method": "r²SCAN", "program": "dft", "energy_above_hull_meV_per_atom": 91, "magnetic_order": "none"}, "notes_on_the_results": {"notes": ["Electrons, whose edge lies at Γ: 1200 mₑ in all directions. Their density-of-states mass, with all bands and valleys, is 47.3 mₑ. At the edge's own wavevector, the next band lies 0.72 eV higher. Among the states within 0.1 eV of the edge, that vertical distance falls to about 0.58 eV.", "With spin–orbit coupling the conduction bottom is at a point near k = (0.25, 0, 0), so the electrons' masses may differ from these.", "The gap of these bands, 1.01 eV, is well under HSE06's with spin–orbit coupling, 2.09, so their edges may be other states than the real ones, or have other shapes."], "on_the_method": {"known_error": "We have no test on bands as narrow as its electrons', whose masses depend strongly on the functional, and whose real carriers often hop as small polarons."}}, "run_times": {"this_property": ["r²SCAN single point with band energies, 5 runs (8 atoms, 75 k-points): from 6 s (bands at 1 k-point) to 12 s (bands at 124 k-points) on 4 vCPUs (Intel Xeon), summing to 49 s.", "r²SCAN single point with band energies, 2 runs (8 atoms, 75 k-points, bands at 320 k-points): 6 to 8 s each on 16 vCPUs (AMD EPYC).", "BoltzTraP2, band interpolation and Boltzmann transport (8 atoms, 4 bands, 276 irreducible k-points): 11 s on 4 vCPUs (Intel Xeon).", "Together these used 7.7 vCPU-minutes."]}}